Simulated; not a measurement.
{"material": "Al₀.₁₈₇₅Ga₀.₈₁₂₅N/Al₀.₈₁₂₅Ga₀.₁₈₇₅N on GaN(0001)", "family": "junctions of wurtzite nitrides and oxides", "design": {"substrate": "GaN", "face": "0001", "first": "Al0.1875Ga0.8125N", "second": "Al0.8125Ga0.1875N"}, "junction": "Al₀.₁₈₇₅Ga₀.₈₁₂₅N/Al₀.₈₁₂₅Ga₀.₁₈₇₅N on GaN(0001)", "substrate": "GaN", "face": "0001", "method": "VASP. Each layer is strained to the substrate's lattice and relaxed in r²SCAN+rVV10. Its band edges are HSE06's, plus the shift that spin–orbit coupling gives the valence edge in r²SCAN. A superlattice of the two, relaxed in r²SCAN, lines them up. An alloy's conduction edge is the centre of its lowest unfolded valley.", "check_against_measurements": {"summary": "Against ten measured wurtzite junctions, all with GaN or ZnO as one side, changes in the barrier for holes were worse than predicting none. That comes from ScAlN on GaN, which missed a second-hand value (Jin et al., 2020, as quoted by Lonergan et al., 2026) by 0.79 eV. Our DFT code gives the same barrier within 0.01, and the cause is unchecked. Scandium was left out of these rules after that was seen. The other nine missed by 0.07 on average, where their measured barriers average only 0.11 and none is over 0.25, so they miss the bar too. Of four barriers for electrons, two came out at about half the measured value, and one at over twice it. Larger barriers are unchecked, and the gaps weren't scored.", "properties": {"barrier for electrons": {"bar": "missed, with only four measured junctions against the six needed, which were 0.18 eV off on barriers that average 0.33", "least_change_taken_as_resolved": "0.35 eV"}, "barrier for holes": {"bar": "missed, with an error in a change of 0.25 eV, or 0.09 without one junction with scandium, where predicting no change has 0.17 and the bar is half of that", "least_change_taken_as_resolved": "0.35 eV"}}, "failed": {"barrier for holes, counting one junction with scandium, which was then left out of the family": "an error in a change of 0.25 eV, against a bar of 0.09 and 0.17 for predicting no change"}}, "limits": "The atoms are at rest and the interfaces abrupt. Each layer is taken as coherent and uniform, whether or not it could be grown so. This method's gaps are mostly too small, by up to about 0.3 eV in cubic III–V compounds, 0.5 in cubic II–VI ones and 0.9 in ZnO, so it can close a narrow gap that is really open. On this polar face the layers' polarisation gives them fields. The barriers are the steps at the interfaces, without those. An alloy's small cell can split its top valence bands without any strain, which lifts its valence edge. The small cell also mixes the valleys, so the conduction edge can lie 0.3 eV above the cell's lowest level, and is then uncertain by about 0.1. The line-up is the mean over two cuts of the alloy's cell, of which the first is shown.", "definition": "A barrier is the step in energy that a carrier meets in passing from the first layer into the second, as the mean of the superlattice's two interfaces. For electrons it is the second layer's conduction edge less the first's, and for holes the first layer's valence edge less the second's.", "barriers_eV": {"HSE06": {"electrons": 0.802, "holes": 0.292}, "HSE06 with spin–orbit coupling": {"electrons": 0.802, "holes": 0.295}}, "alignment_as_calculated": "of type I, with both carriers in the first layer, though its smaller barrier is near enough to zero for the method's error to change the type", "fields_along_0001_in_the_superlattices_layers_MV_per_cm": [-3.6, 3.7], "first_layer": {"material": "Al0.1875Ga0.8125N", "cell": "one special quasirandom structure of 32 atoms", "unstrained_a_by_Vegards_law_A": 3.167, "mean_strain_in_plane_percent": 0.47, "strain_along_growth_axis_percent": -0.15, "mean_tensile_stress_in_plane_GPa": 2.3, "mean_bond_lengths_A": {"Al–N": 1.901, "Ga–N": 1.951}, "band_gap_eV": {"HSE06": 3.575, "HSE06 with spin–orbit coupling": 3.572}, "HSE06_valleys_above_conduction_edge_eV": {"Γ": [0.0], "U": [1.95, 1.97, 1.95], "K": [2.77], "M": [2.78, 2.81, 2.78]}, "r2SCAN_splitting_of_top_two_valence_bands_by_strain_and_the_cells_low_symmetry_eV": 0.005, "structure_before_relaxing": {"cell_A": [[6.364, 0.0, 0.0], [-3.182, 5.511, 0.0], [0.0, 0.0, 10.255]], "symbols": ["Al", "N", "Ga", "N", "Ga", "N", "Ga", "N", "Ga", "N", "Ga", "N", "Ga", "N", "Ga", "N", "Al", "N", "Ga", "N", "Ga", "N", "Ga", "N", "Ga", "N", "Al", "N", "Ga", "N", "Ga", "N"], "positions_A": [[0.0, 1.837, 1.282], [0.0, 1.837, 3.205], [1.591, 0.919, 3.846], [1.591, 0.919, 0.641], [0.0, 1.837, 6.409], [0.0, 1.837, 8.332], [1.591, 0.919, 8.973], [1.591, 0.919, 5.768], [-1.591, 4.593, 1.282], [-1.591, 4.593, 3.205], [0.0, 3.674, 3.846], [0.0, 3.674, 0.641], [-1.591, 4.593, 6.409], [-1.591, 4.593, 8.332], [0.0, 3.674, 8.973], [0.0, 3.674, 5.768], [3.182, 1.837, 1.282], [3.182, 1.837, 3.205], [4.773, 0.919, 3.846], [4.773, 0.919, 0.641], [3.182, 1.837, 6.409], [3.182, 1.837, 8.332], [4.773, 0.919, 8.973], [4.773, 0.919, 5.768], [1.591, 4.593, 1.282], [1.591, 4.593, 3.205], [3.182, 3.674, 3.846], [3.182, 3.674, 0.641], [1.591, 4.593, 6.409], [1.591, 4.593, 8.332], [3.182, 3.674, 8.973], [3.182, 3.674, 5.768]]}, "structure_after_relaxing": {"cell_A": [[6.364, 0.0, 0.0], [-3.182, 5.511, 0.0], [0.0, 0.0, 10.269]], "symbols": ["Al", "N", "Ga", "N", "Ga", "N", "Ga", "N", "Ga", "N", "Ga", "N", "Ga", "N", "Ga", "N", "Al", "N", "Ga", "N", "Ga", "N", "Ga", "N", "Ga", "N", "Al", "N", "Ga", "N", "Ga", "N"], "positions_A": [[-0.0, 1.835, 1.272], [-0.0, 1.837, 3.161], [1.592, 0.925, 3.822], [1.594, 0.958, 0.695], [0.0, 1.835, 6.41], [-0.0, 1.834, 8.36], [1.593, 0.921, 8.998], [1.591, 0.921, 5.773], [-1.593, 4.591, 1.283], [-1.626, 4.573, 3.236], [-0.0, 3.668, 3.833], [0.0, 3.636, 0.672], [-1.598, 4.591, 6.399], [-1.593, 4.596, 8.357], [-0.0, 3.674, 8.986], [0.0, 3.672, 5.783], [3.182, 1.838, 1.283], [3.182, 1.879, 3.182], [4.772, 0.925, 3.822], [4.77, 0.958, 0.695], [3.182, 1.842, 6.401], [3.182, 1.837, 8.351], [4.771, 0.921, 8.998], [4.773, 0.921, 5.773], [1.593, 4.591, 1.283], [1.626, 4.573, 3.236], [3.182, 3.668, 3.828], [3.182, 3.633, 0.667], [1.598, 4.591, 6.399], [1.593, 4.596, 8.357], [3.182, 3.672, 8.988], [3.182, 3.671, 5.726]]}}, "second_layer": {"material": "Al0.8125Ga0.1875N", "cell": "one special quasirandom structure of 32 atoms", "unstrained_a_by_Vegards_law_A": 3.117, "mean_strain_in_plane_percent": 2.09, "strain_along_growth_axis_percent": -1.05, "mean_tensile_stress_in_plane_GPa": 9.5, "mean_bond_lengths_A": {"Al–N": 1.911, "Ga–N": 1.961}, "band_gap_eV": {"HSE06": 4.669, "HSE06 with spin–orbit coupling": 4.669}, "HSE06_valleys_above_conduction_edge_eV": {"Γ": [0.0], "U": [1.28, 1.28, 1.28], "K": [1.68], "M": [1.86, 1.84, 1.84]}, "r2SCAN_splitting_of_top_two_valence_bands_by_strain_and_the_cells_low_symmetry_eV": 0.311, "structure_before_relaxing": {"cell_A": [[6.364, 0.0, 0.0], [-3.182, 5.511, 0.0], [0.0, 0.0, 9.897]], "symbols": ["Al", "N", "Al", "N", "Al", "N", "Al", "N", "Al", "N", "Al", "N", "Al", "N", "Ga", "N", "Ga", "N", "Al", "N", "Al", "N", "Al", "N", "Ga", "N", "Al", "N", "Al", "N", "Al", "N"], "positions_A": [[0.0, 1.837, 1.237], [0.0, 1.837, 3.093], [1.591, 0.919, 3.711], [1.591, 0.919, 0.619], [0.0, 1.837, 6.185], [0.0, 1.837, 8.041], [1.591, 0.919, 8.66], [1.591, 0.919, 5.567], [-1.591, 4.593, 1.237], [-1.591, 4.593, 3.093], [0.0, 3.674, 3.711], [0.0, 3.674, 0.619], [-1.591, 4.593, 6.185], [-1.591, 4.593, 8.041], [0.0, 3.674, 8.66], [0.0, 3.674, 5.567], [3.182, 1.837, 1.237], [3.182, 1.837, 3.093], [4.773, 0.919, 3.711], [4.773, 0.919, 0.619], [3.182, 1.837, 6.185], [3.182, 1.837, 8.041], [4.773, 0.919, 8.66], [4.773, 0.919, 5.567], [1.591, 4.593, 1.237], [1.591, 4.593, 3.093], [3.182, 3.674, 3.711], [3.182, 3.674, 0.619], [1.591, 4.593, 6.185], [1.591, 4.593, 8.041], [3.182, 3.674, 8.66], [3.182, 3.674, 5.567]]}, "structure_after_relaxing": {"cell_A": [[6.364, 0.0, 0.0], [-3.182, 5.511, 0.0], [0.0, 0.0, 9.915]], "symbols": ["Al", "N", "Al", "N", "Al", "N", "Al", "N", "Al", "N", "Al", "N", "Al", "N", "Ga", "N", "Ga", "N", "Al", "N", "Al", "N", "Al", "N", "Ga", "N", "Al", "N", "Al", "N", "Al", "N"], "positions_A": [[0.001, 1.831, 1.225], [-0.001, 1.833, 3.133], [1.588, 0.917, 3.703], [1.556, 0.898, 0.632], [0.002, 1.836, 6.159], [0.003, 1.798, 8.053], [1.588, 0.917, 8.637], [1.591, 0.918, 5.602], [-1.595, 4.597, 1.225], [-1.595, 4.594, 3.133], [-0.005, 3.671, 3.698], [-0.034, 3.655, 0.688], [-1.592, 4.595, 6.159], [-1.624, 4.615, 8.053], [-0.003, 3.673, 8.639], [-0.003, 3.672, 5.603], [3.183, 1.838, 1.214], [3.183, 1.838, 3.181], [4.776, 0.922, 3.715], [4.809, 0.94, 0.608], [3.18, 1.836, 6.167], [3.178, 1.835, 8.076], [4.775, 0.92, 8.623], [4.773, 0.922, 5.612], [1.598, 4.597, 1.225], [1.594, 4.595, 3.19], [3.187, 3.675, 3.715], [3.218, 3.695, 0.608], [1.591, 4.593, 6.155], [1.622, 4.611, 8.055], [3.184, 3.675, 8.623], [3.185, 3.672, 5.612]]}}, "superlattice_before_relaxing": {"cell_A": [[6.364, 0.0, 0.0], [-3.182, 5.511, 0.0], [0.0, 0.0, 30.275]], "symbols": ["Al", "N", "Ga", "N", "Ga", "N", "Ga", "N", "Ga", "N", "Ga", "N", "Ga", "N", "Ga", "N", "Al", "N", "Ga", "N", "Ga", "N", "Ga", "N", "Ga", "N", "Al", "N", "Ga", "N", "Ga", "N", "Al", "N", "Ga", "N", "Ga", "N", "Ga", "N", "Al", "N", "Ga", "N", "Ga", "N", "Al", "N", "Al", "N", "Al", "N", "Al", "N", "Al", "N", "Al", "N", "Al", "N", "Al", "N", "Ga", "N", "Ga", "N", "Al", "N", "Al", "N", "Al", "N", "Ga", "N", "Al", "N", "Al", "N", "Al", "N", "Al", "N", "Al", "N", "Al", "N", "Al", "N", "Ga", "N", "Al", "N", "Ga", "N", "Al", "N"], "positions_A": [[-0.0, 1.835, 1.272], [-0.0, 1.837, 3.161], [1.592, 0.925, 3.822], [1.594, 0.958, 0.695], [0.0, 1.835, 6.41], [-0.0, 1.834, 8.36], [1.593, 0.921, 8.998], [1.591, 0.921, 5.773], [-1.593, 4.591, 1.283], [-1.626, 4.573, 3.236], [-0.0, 3.668, 3.833], [0.0, 3.636, 0.672], [-1.598, 4.591, 6.399], [-1.593, 4.596, 8.357], [-0.0, 3.674, 8.986], [-0.0, 3.672, 5.783], [3.182, 1.838, 1.283], [3.182, 1.879, 3.182], [4.772, 0.925, 3.822], [4.77, 0.958, 0.695], [3.182, 1.842, 6.401], [3.182, 1.837, 8.351], [4.771, 0.921, 8.998], [4.773, 0.921, 5.773], [1.593, 4.591, 1.283], [1.626, 4.573, 3.236], [3.182, 3.668, 3.828], [3.182, 3.633, 0.667], [1.598, 4.591, 6.399], [1.593, 4.596, 8.357], [3.182, 3.672, 8.988], [3.182, 3.671, 5.726], [-0.0, 1.835, 11.54], [-0.0, 1.837, 13.43], [1.592, 0.925, 14.09], [1.594, 0.958, 10.963], [-1.593, 4.591, 11.552], [-1.626, 4.573, 13.505], [-0.0, 3.668, 14.102], [0.0, 3.636, 10.941], [3.182, 1.838, 11.552], [3.182, 1.879, 13.45], [4.772, 0.925, 14.09], [4.77, 0.958, 10.963], [1.593, 4.591, 11.552], [1.626, 4.573, 13.505], [3.182, 3.668, 14.097], [3.182, 3.633, 10.936], [0.001, 1.831, 16.628], [-0.001, 1.833, 18.536], [1.588, 0.917, 19.106], [1.556, 0.898, 16.035], [0.002, 1.836, 21.562], [0.003, 1.798, 23.456], [1.588, 0.917, 24.04], [1.591, 0.918, 21.005], [-1.595, 4.597, 16.628], [-1.595, 4.594, 18.536], [-0.005, 3.671, 19.101], [-0.034, 3.655, 16.091], [-1.592, 4.595, 21.562], [-1.624, 4.615, 23.456], [-0.003, 3.673, 24.042], [-0.003, 3.672, 21.006], [3.183, 1.838, 16.617], [3.183, 1.838, 18.584], [4.776, 0.922, 19.118], [4.809, 0.94, 16.011], [3.18, 1.836, 21.57], [3.178, 1.835, 23.48], [4.775, 0.92, 24.026], [4.773, 0.922, 21.015], [1.598, 4.597, 16.628], [1.594, 4.595, 18.593], [3.187, 3.675, 19.118], [3.218, 3.695, 16.011], [1.591, 4.593, 21.558], [1.622, 4.611, 23.458], [3.184, 3.675, 24.026], [3.185, 3.672, 21.015], [0.001, 1.831, 26.542], [-0.001, 1.833, 28.451], [1.588, 0.917, 29.021], [1.556, 0.898, 25.949], [-1.595, 4.597, 26.542], [-1.595, 4.594, 28.451], [-0.005, 3.671, 29.015], [-0.034, 3.655, 26.006], [3.183, 1.838, 26.531], [3.183, 1.838, 28.498], [4.776, 0.922, 29.032], [4.809, 0.94, 25.926], [1.598, 4.597, 26.543], [1.594, 4.595, 28.508], [3.187, 3.675, 29.032], [3.218, 3.695, 25.926]]}, "superlattice_after_relaxing": {"cell_A": [[6.364, 0.0, 0.0], [-3.182, 5.511, 0.0], [0.0, 0.0, 30.275]], "symbols": ["Al", "N", "Ga", "N", "Ga", "N", "Ga", "N", "Ga", "N", "Ga", "N", "Ga", "N", "Ga", "N", "Al", "N", "Ga", "N", "Ga", "N", "Ga", "N", "Ga", "N", "Al", "N", "Ga", "N", "Ga", "N", "Al", "N", "Ga", "N", "Ga", "N", "Ga", "N", "Al", "N", "Ga", "N", "Ga", "N", "Al", "N", "Al", "N", "Al", "N", "Al", "N", "Al", "N", "Al", "N", "Al", "N", "Al", "N", "Ga", "N", "Ga", "N", "Al", "N", "Al", "N", "Al", "N", "Ga", "N", "Al", "N", "Al", "N", "Al", "N", "Al", "N", "Al", "N", "Al", "N", "Al", "N", "Ga", "N", "Al", "N", "Ga", "N", "Al", "N"], "positions_A": [[0.001, 1.837, 1.26], [0.001, 1.838, 3.154], [1.592, 0.925, 3.806], [1.591, 0.957, 0.676], [-0.001, 1.834, 6.396], [-0.001, 1.834, 8.356], [1.593, 0.921, 8.985], [1.591, 0.921, 5.767], [-1.592, 4.592, 1.275], [-1.625, 4.573, 3.233], [0.0, 3.668, 3.817], [-0.003, 3.635, 0.653], [-1.598, 4.591, 6.383], [-1.594, 4.595, 8.352], [-0.0, 3.674, 8.973], [-0.0, 3.671, 5.777], [3.181, 1.839, 1.265], [3.181, 1.878, 3.172], [4.772, 0.925, 3.804], [4.773, 0.96, 0.683], [3.182, 1.841, 6.386], [3.182, 1.837, 8.346], [4.77, 0.921, 8.987], [4.773, 0.921, 5.765], [1.592, 4.591, 1.269], [1.625, 4.572, 3.229], [3.182, 3.667, 3.813], [3.185, 3.635, 0.657], [1.597, 4.591, 6.384], [1.593, 4.595, 8.352], [3.181, 3.671, 8.978], [3.181, 3.671, 5.718], [0.001, 1.835, 11.526], [0.002, 1.838, 13.42], [1.588, 0.923, 14.085], [1.594, 0.958, 10.959], [-1.593, 4.592, 11.54], [-1.625, 4.573, 13.5], [-0.004, 3.665, 14.094], [-0.0, 3.636, 10.937], [3.18, 1.837, 11.543], [3.179, 1.877, 13.451], [4.775, 0.926, 14.077], [4.769, 0.957, 10.962], [1.592, 4.59, 11.545], [1.623, 4.57, 13.509], [3.185, 3.668, 14.085], [3.181, 3.632, 10.936], [0.002, 1.837, 16.639], [-0.0, 1.836, 18.539], [1.588, 0.915, 19.112], [1.556, 0.901, 16.056], [0.002, 1.835, 21.572], [0.003, 1.798, 23.461], [1.588, 0.917, 24.054], [1.591, 0.918, 21.005], [-1.594, 4.59, 16.622], [-1.594, 4.591, 18.528], [-0.005, 3.672, 19.113], [-0.034, 3.65, 16.063], [-1.592, 4.596, 21.575], [-1.624, 4.615, 23.462], [-0.003, 3.673, 24.06], [-0.003, 3.674, 21.01], [3.183, 1.843, 16.629], [3.183, 1.84, 18.587], [4.777, 0.921, 19.125], [4.81, 0.942, 16.035], [3.18, 1.836, 21.582], [3.179, 1.836, 23.485], [4.775, 0.921, 24.042], [4.773, 0.921, 21.016], [1.598, 4.589, 16.624], [1.595, 4.592, 18.587], [3.188, 3.676, 19.128], [3.219, 3.691, 15.986], [1.592, 4.593, 21.573], [1.623, 4.611, 23.467], [3.184, 3.676, 24.044], [3.185, 3.673, 21.017], [0.002, 1.83, 26.561], [-0.0, 1.832, 28.463], [1.587, 0.919, 29.05], [1.555, 0.899, 25.957], [-1.596, 4.6, 26.563], [-1.594, 4.598, 28.466], [-0.006, 3.67, 29.035], [-0.035, 3.655, 26.018], [3.183, 1.837, 26.553], [3.183, 1.835, 28.511], [4.777, 0.925, 29.062], [4.81, 0.941, 25.935], [1.598, 4.6, 26.566], [1.594, 4.598, 28.524], [3.187, 3.675, 29.049], [3.218, 3.696, 25.938]]}, "run_times": ["r²SCAN+rVV10 relaxation of a strained layer in VASP, 2 runs (32 atoms): 821 to 2,095 s each on 16 vCPUs (Intel Xeon).", "r²SCAN and HSE06 levels of a strained layer in VASP, 2 runs (32 atoms): 803 to 1,889 s each on 16 vCPUs (AMD EPYC).", "r²SCAN levels of a strained layer, without and with spin–orbit coupling, in VASP, 2 runs (32 atoms): 441 to 968 s each on 16 vCPUs (Intel Xeon).", "r²SCAN relaxation of the superlattice in VASP, 2 runs (96 atoms): 849 to 990 s each on 60 vCPUs (Intel Xeon)."]}